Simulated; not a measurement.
{"formula": "KGdZnSe3", "space_group": "Cmcm", "property": "magnetic ordering temperature, exchange couplings and magnons", "method": {"name": "r²SCAN+rVV10 fit to collinear orders' energies, with a classical Monte Carlo", "program": "The DFT code and UppASD 6.0.2", "known_error": "Our tests had too few crystals with such spins to give its error."}, "notes": ["The couplings are from the energies of collinear orders, with the relaxed crystal held. 17 runs were made, in cells of up to 36 atoms. The k-meshes have 40 to 96 points.", "The Curie–Weiss temperature is much rougher than an ordering temperature, and can have the wrong sign where couplings compete.", "A coupling's neighbours are the number of such pairs that an atom of its first site has, on average.", "With the same couplings, quantum spins S would have mean-field and Curie–Weiss temperatures (S + 1)/S times as large as these classical ones.", "The model leaves out the spins' dipolar energy, which matters where they order at a few kelvin.", "The remaining notes are on the crystal's structure and ground state.", "The gap in r²SCAN+rVV10 is typically 20 to 30% too narrow, by our tests.", "r²SCAN+rVV10 can choose the wrong magnetic order, or give one to a crystal that really has none."], "caution": "Some of these results are doubtful; see the notes after them.", "structure": {"cell": {"a": 4.128, "b": 14.38, "c": 10.968}, "sites": [["K", "4c", 0, 0.2537, 0.25], ["Gd", "4a", 0, 0, 0], ["Zn", "4c", 0, 0.5381, 0.25], ["Se", "4c", 0, 0.9339, 0.25], ["Se", "8f", 0, 0.3694, 0.5655]], "relaxed_in": "r²SCAN+rVV10", "starting_structure": "a calculated one from the Alexandria database"}, "values": {"neel_temperature_K": 2.9, "mean_field_temperature_K": 7.7, "curie_weiss_temperature_K": -8.3, "model_keeps_the_order": true, "magnon_bandwidth_meV": 0.59, "fastest_magnon_speed_km_per_s": 0.35, "mean_spins_with_what_they_induce_μB": {"Gd": 7.0}, "chief_couplings": [{"pair": "Gd–Gd", "distance_Å": 4.13, "neighbours": 2, "spins": "opposed", "J_meV": -0.52}, {"pair": "Gd–Gd", "distance_Å": 5.48, "neighbours": 2, "spins": "opposed", "J_meV": -0.51}, {"pair": "Gd–Gd", "distance_Å": 6.86, "neighbours": 4, "spins": "parallel", "J_meV": 0.0}, {"pair": "Gd–Gd", "distance_Å": 7.48, "neighbours": 4, "spins": "half opposed", "J_meV": 0.0}, {"pair": "Gd–Gd", "distance_Å": 8.26, "neighbours": 2, "spins": "parallel", "J_meV": -0.04}]}, "ground_state": {"method": "r²SCAN+rVV10", "program": "dft", "energy_above_hull_meV_per_atom": 19, "magnetic_order": "antiferromagnetic"}, "notes_on_the_results": {"notes": ["They are fitted to E = −Σ J e·e over pairs of unit vectors, so a positive J favours parallel spins. There are 5 couplings, out to 8.3 Å, which take in those of longer bonds. The fit misses the energies by 0.00 meV per spin, where those energies span 2.1 meV per spin.", "All of one atom's couplings add up to: Gd +1.99 meV. In such a sum each counts as positive where it favours this order. In the model, parallel spins lie 2.1 meV per spin above this order, with the structure held.", "This order isn't quite stable in the model, but cooling it in UppASD finds nothing that is lower by a thousandth of its energy.", "In one direction its order has next to no stiffness, since its layers or chains are hardly coupled or since couplings cancel, and a lone layer or chain of such spins never quite orders. So the Monte Carlo's figure is only an estimate: the temperature at which the order spreads across the finite sample that was simulated, or across one of its layers. Whether and where the real crystal orders would depend on its anisotropy and on quantum fluctuations, which are left out.", "The magnons are from linear spin-wave theory without anisotropy. The long waves' speed in the slowest direction couldn't be settled."]}, "run_times": {"this_property": ["r²SCAN+rVV10 single point, 12 runs (spin-polarised): from 50 s (12 atoms, 96 k-points) to 4.4 min (24 atoms, 48 k-points) on 4 vCPUs (Intel Xeon), summing to 21 min.", "r²SCAN+rVV10 single point, 5 runs (36 atoms, 40 k-points, spin-polarised): 74 s to 4.5 min each on 16 vCPUs (Intel Xeon), summing to 10 min.", "UppASD, classical Heisenberg Monte Carlo temperature scan with the model's ground state and spin waves (4 spins and 28 couplings per cell, supercells of some thousands of spins): 66 s on 16 vCPUs (AMD EPYC).", "Together these used 4.5 vCPU-hours."]}}